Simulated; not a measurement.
{"material": "amorphous Hf₉₃Zr₇ oxide", "family": "amorphous high-κ oxides", "design": {"base": "Hf", "second": "Zr", "second_percent": 7, "third": null, "third_percent": 0, "fourth": null, "fourth_percent": 0, "nitrogen": 0}, "nominal_atomic_percent": {"Hf": 31.0, "O": 66.67, "Zr": 2.33}, "method": "One cell of this glass, which learned potentials quenched from the melt and DFT then relaxed. One cell's values scatter about the glass's. Springs kept the hot anions from pairing. So fast a quench leaves more disorder than a real glass has, and the composition may really crystallise or unmix. VASP then calculated the cells in r²SCAN+rVV10 at one k-point, without spin. A learned potential proposes how the ions follow a strain or a field, and directions in which it slides are pinned. That can leave one cell's modulus a fifth too high. The moduli are Voigt's averages, an upper bound. Neighbours are counted within 1.32 times the cation's usual distance to its three nearest anions, and their means are over the cations. The mean bond length averages each kind of bond's median. The formation energy is from the elements' crystals and molecules, with no correction. The electrons' responses are plain r²SCAN's. The spectrum is of independent electrons on a finer mesh, with the empty bands raised by HSE06's shift. Tauc's line is fitted where α is 30,000 to 200,000 per cm, and no gap is given where it ends well below the cells' lowest transitions. The index is at 633 nm, from ε∞ in a finite field, with that spectrum's dispersion.", "check_against_measurements": {"summary": "Against measurements on dense films and bulk glasses of oxides and oxynitrides, this method's mean error, and its root-mean-square error in a change, were: density 1% low and 5% (45 cases); Young's modulus 18% low and 21% (29 cases); index 1% high and 3% (34 cases); dielectric constant κ 3% low and 37% (76 cases); Tauc gap 13% low and 23% (31 cases, and 1 with no value). Over amorphous materials of all sorts, they were 1% high and 2% for 50 bond lengths, and 1% high and 13% for 53 coordination numbers. No formation energy or thermal conductivity was compared.", "properties": {"density": {"bar": "met", "least_change_taken_as_resolved": "12%"}, "Young's modulus": {"bar": "missed, with an error in a change of 21% (23% among films), against a bar of 11% and 64% for predicting no change", "least_change_taken_as_resolved": "26%"}, "refractive index": {"bar": "missed, with an error in a change of 4.1% among films, against a bar of 3.5% and 19% for predicting no change", "least_change_taken_as_resolved": "7%"}, "dielectric constant κ": {"bar": "missed, with an error in a change of 37% (45% among films), against a bar of 15% and 90% for predicting no change", "least_change_taken_as_resolved": "57%"}, "Tauc gap": {"bar": "missed, with an error in a change of 23%, against a bar of 9% and 39% for predicting no change", "least_change_taken_as_resolved": "26%"}, "mean bond length": {"bar": "missed, with an error in a change of 2.7% among films, against a bar of 2% and 22% for predicting no change", "least_change_taken_as_resolved": "4%"}, "mean coordination number": {"bar": "missed, with an error in a change of 13% (15% among films), against a bar of 10% and 69% for predicting no change", "least_change_taken_as_resolved": "17%"}}}, "atoms_in_the_cell": {"Hf": 31, "O": 66, "Zr": 2}, "density_g_per_cm3": 9.363, "youngs_modulus_gpa": 143.939, "mean_coordination": 6.485, "mean_bond_length_angstrom": 2.118, "formation_energy_ev_per_atom": -3.721, "static_dielectric_constant": 19.936, "refractive_index": 2.109, "tauc_gap_ev": 5.279, "bulk_modulus_gpa": 145.981, "shear_modulus_gpa": 53.883, "electronic_dielectric_constant": 4.318, "hse06_gap_between_levels_at_gamma_ev": 5.123, "failures": [], "structure_from_the_learned_potential": {"cubic_cell_side_angstrom": 10.659, "positions_angstrom": {"Hf": [[1.018, 8.085, 4.5], [9.667, 1.43, 10.007], [0.784, 6.468, 7.376], [8.878, 8.159, 6.026], [3.91, 8.988, 10.203], [4.494, 1.663, 7.324], [9.494, 8.869, 8.93], [6.004, 2.803, 10.038], [3.449, 4.302, 1.186], [0.319, 2.381, 2.561], [1.413, 10.049, 7.637], [2.594, 1.195, 10.447], [4.657, 1.134, 2.391], [10.578, 0.61, 5.133], [3.745, 10.033, 5.113], [5.983, 4.873, 3.256], [0.932, 6.977, 0.166], [8.973, 4.898, 1.781], [7.181, 1.092, 5.283], [4.09, 7.833, 2.355], [5.734, 8.075, 7.758], [9.284, 4.53, 8.816], [6.798, 6.546, 0.131], [7.861, 1.829, 2.111], [10.031, 9.488, 2.183], [2.978, 3.462, 4.339], [4.061, 5.507, 8.888], [7.156, 9.824, 0.197], [3.823, 6.588, 5.342], [1.475, 3.115, 7.478], [6.828, 8.499, 3.749]], "O": [[8.976, 0.4, 1.069], [5.697, 9.394, 9.363], [4.818, 8.464, 5.981], [5.363, 6.978, 3.837], [9.434, 7.093, 7.758], [0.115, 0.034, 9.135], [2.632, 5.409, 10.436], [7.365, 4.196, 4.674], [5.344, 0.42, 5.858], [5.171, 3.788, 8.288], [2.201, 7.486, 6.29], [2.009, 3.457, 2.396], [6.142, 6.417, 8.947], [7.568, 9.795, 5.09], [0.002, 4.466, 6.823], [2.768, 7.856, 0.815], [3.299, 10.651, 7.03], [0.78, 2.509, 4.633], [4.959, 6.12, 6.953], [7.93, 9.094, 2.175], [5.226, 4.713, 10.658], [10.111, 9.644, 6.886], [9.008, 1.488, 3.708], [7.962, 8.055, 10.244], [3.038, 8.196, 4.014], [0.934, 8.166, 8.637], [3.83, 7.553, 8.834], [4.054, 2.395, 0.629], [4.814, 4.649, 4.968], [2.394, 5.327, 4.584], [10.553, 2.966, 8.952], [5.062, 9.634, 3.258], [6.391, 1.395, 3.479], [2.604, 10.179, 9.372], [8.168, 4.576, 7.119], [9.924, 9.24, 4.316], [10.478, 6.867, 5.507], [7.333, 6.143, 2.157], [7.059, 3.65, 1.878], [2.406, 5.064, 7.752], [5.251, 1.291, 9.095], [7.691, 7.12, 4.857], [0.188, 5.745, 9.318], [3.706, 10.537, 1.04], [8.287, 10.551, 9.403], [7.969, 2.762, 9.567], [3.142, 2.835, 6.247], [9.469, 2.929, 1.21], [4.218, 5.805, 2.185], [9.825, 4.147, 3.455], [2.742, 2.297, 8.799], [10.646, 5.763, 1.335], [10.343, 8.617, 0.258], [1.583, 9.926, 5.338], [8.32, 5.258, 10.457], [6.261, 2.482, 6.501], [8.989, 1.863, 6.084], [7.577, 8.661, 7.526], [0.875, 1.607, 0.607], [6.37, 1.041, 0.888], [4.56, 3.319, 2.895], [0.867, 1.256, 6.88], [0.494, 0.392, 2.984], [3.409, 1.116, 3.915], [0.697, 8.02, 2.536], [5.551, 8.165, 0.928]], "Zr": [[6.248, 4.467, 6.548], [9.33, 3.751, 5.379]]}}, "structure_relaxed_by_dft": {"cubic_cell_side_angstrom": 10.629, "positions_angstrom": {"Hf": [[1.015, 8.038, 4.474], [9.65, 1.421, 9.979], [0.795, 6.429, 7.356], [8.858, 8.121, 6.016], [3.907, 8.97, 10.162], [4.483, 1.661, 7.305], [9.455, 8.848, 8.913], [5.991, 2.8, 10.029], [3.423, 4.296, 1.172], [0.314, 2.387, 2.566], [1.429, 9.968, 7.605], [2.578, 1.185, 10.413], [4.642, 1.135, 2.378], [10.546, 0.59, 5.139], [3.73, 10.018, 5.083], [5.964, 4.862, 3.239], [0.939, 6.971, 0.147], [8.954, 4.89, 1.762], [7.167, 1.098, 5.275], [4.063, 7.819, 2.336], [5.727, 8.061, 7.728], [9.27, 4.515, 8.779], [6.772, 6.518, 0.137], [7.834, 1.828, 2.113], [9.989, 9.457, 2.176], [2.978, 3.47, 4.324], [4.054, 5.496, 8.853], [7.129, 9.795, 0.208], [3.81, 6.585, 5.327], [1.468, 3.078, 7.449], [6.778, 8.484, 3.776]], "O": [[8.942, 0.396, 1.082], [5.688, 9.383, 9.328], [4.85, 8.451, 5.923], [5.334, 6.96, 3.814], [9.409, 7.048, 7.749], [0.124, 0.023, 9.101], [2.619, 5.408, 10.392], [7.334, 4.157, 4.645], [5.329, 0.429, 5.828], [5.16, 3.785, 8.266], [2.2, 7.51, 6.298], [2.004, 3.459, 2.402], [6.131, 6.401, 8.915], [7.571, 9.773, 5.096], [10.628, 4.439, 6.819], [2.761, 7.836, 0.794], [3.302, 10.608, 7.006], [0.757, 2.52, 4.653], [4.955, 6.124, 6.924], [7.892, 9.075, 2.197], [5.203, 4.713, 0.001], [10.099, 9.595, 6.856], [8.968, 1.534, 3.74], [7.934, 8.031, 10.224], [3.032, 8.179, 4.006], [0.937, 8.112, 8.647], [3.827, 7.54, 8.789], [4.033, 2.387, 0.623], [4.781, 4.649, 4.948], [2.359, 5.343, 4.571], [10.543, 2.95, 8.934], [5.035, 9.625, 3.243], [6.367, 1.391, 3.472], [2.599, 10.154, 9.33], [8.145, 4.554, 7.087], [9.896, 9.184, 4.295], [10.45, 6.825, 5.504], [7.316, 6.131, 2.158], [7.02, 3.642, 1.845], [2.413, 5.05, 7.702], [5.245, 1.29, 9.078], [7.635, 7.086, 4.878], [0.2, 5.71, 9.294], [3.69, 10.501, 1.025], [8.264, 10.526, 9.384], [7.955, 2.749, 9.548], [3.137, 2.822, 6.22], [9.44, 2.921, 1.21], [4.196, 5.794, 2.171], [9.807, 4.141, 3.435], [2.746, 2.3, 8.775], [10.626, 5.748, 1.323], [10.295, 8.597, 0.257], [1.577, 9.893, 5.301], [8.296, 5.244, 10.419], [6.245, 2.479, 6.488], [8.972, 1.838, 6.11], [7.58, 8.636, 7.534], [0.866, 1.597, 0.623], [6.345, 1.039, 0.891], [4.55, 3.314, 2.875], [0.892, 1.22, 6.868], [0.457, 0.399, 2.994], [3.382, 1.132, 3.9], [0.721, 8.004, 2.507], [5.536, 8.149, 0.921]], "Zr": [[6.232, 4.462, 6.525], [9.316, 3.717, 5.352]]}}, "run_times": ["melt and quench on the learned potential PET-MAD-S 1.6, 6 runs (99 to 102 atoms): 4,427 to 6,131 s each on 4 vCPUs (AMD EPYC).", "r²SCAN+rVV10 relaxation in VASP, 6 runs (99 to 102 atoms): 251 to 1,139 s each on 16 vCPUs (AMD EPYC, Intel Xeon).", "r²SCAN response to a field in VASP, 4 runs (99 to 102 atoms): 1,539 to 1,996 s each on 16 vCPUs (AMD EPYC, Intel Xeon).", "r²SCAN+rVV10 force constants in VASP, 4 runs (99 to 102 atoms): 534 to 603 s each on 16 vCPUs (AMD EPYC, Intel Xeon).", "r²SCAN+rVV10 elastic constants in VASP, 6 runs (99 to 102 atoms): 820 to 1,295 s each on 16 vCPUs (AMD EPYC, Intel Xeon).", "HSE06 levels in VASP, 4 runs (99 to 102 atoms): 173 to 233 s each on 16 vCPUs (AMD EPYC, Intel Xeon).", "r²SCAN optical spectrum in VASP, 4 runs (99 to 102 atoms): 512 to 530 s each on 16 vCPUs (AMD EPYC, Intel Xeon)."]}